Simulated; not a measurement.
{"formula": "Rb2NaCrBr6", "space_group": "Fm-3m", "property": "relaxed structure and formation energy", "method": {"name": "r²SCAN+U+rVV10 (U = 1 eV on Cr)", "program": "dft", "known_error": "On oxides and halides with a U in our tests, it missed measured formation enthalpies by 0.03 eV per atom and volumes by 2% on average. Its competing phases and elements may have used any of our builds. Put on one zero, their energies agreed within 0.13 meV per atom in nine of ten, but about one magnetic run in fifty ended in another state."}, "notes": ["A learned potential took the relaxation's first steps, and DFT finished it. No distortion of lower symmetry was looked for, except any that an order of spins or orbitals brings, so the crystal may be unstable against one.", "The hull is built from a list of measured and predicted phases of these elements, in the same method. Most of those were relaxed by a learned potential and then loosely by DFT, which in a few left the potential's cell as it was.", "The energies of the metals with a U, and of O₂, F₂ and Cl₂, each have a shift that is fitted to measured formation enthalpies.", "The formation energy is relative to bcc Rb, bcc Na, Cr's fitted energy and solid Br₂.", "Our list of phases has no other structure of this formula, so none was compared.", "Its gap is called direct or indirect in the zone of the magnetic cell, which is twice as large as the crystal's primitive cell and folds its bands.", "In our tests on five chlorides and bromides, the gap in r²SCAN with a U was up to 1.5 eV too narrow.", "r²SCAN+U+rVV10 can choose the wrong magnetic order, or give one to a crystal that really has none."], "structure": {"cell": {"a": 10.657}, "sites": [["Rb", "8c", 0.25, 0.25, 0.25], ["Na", "4a", 0, 0, 0], ["Cr", "4b", 0.5, 0.5, 0.5], ["Br", "24e", 0.2645, 0, 0]], "relaxed_in": "r²SCAN+U+rVV10 (U = 1 eV on Cr)", "before_relaxation": {"source": "a calculated one from the Alexandria database", "space_group": "Fm-3m", "cell": {"a": 10.913}, "sites": [["Rb", "8c", 0.25, 0.25, 0.25], ["Na", "4a", 0, 0, 0], ["Cr", "4b", 0.5, 0.5, 0.5], ["Br", "24e", 0.2681, 0, 0]]}}, "values": {"formation_energy_eV_per_atom": -1.566, "energy_above_hull_meV_per_atom": 18, "band_gap_eV": 1.87, "gap_is_direct": false, "least_direct_gap_eV": 1.9, "density_g_per_cm3": 3.98, "volume_Å3_per_atom": 30.25, "magnetic_order": "antiferromagnetic", "kind_of_order_is_decided_in_this_method": true, "net_moment_μB_per_formula_unit": 0.0, "dimensions_of_bonding": 3, "is_polar": false, "nearest_neighbours_Å": {"Cr–Br": 2.51, "Na–Br": 2.82, "Rb–Br": 3.77}, "neighbours": {"Rb": "12 Br at 3.77 Å [RbBr₁₂ cuboctahedron]", "Na": "6 Br at 2.82 Å [NaBr₆ octahedron]", "Cr": "6 Br at 2.51 Å [CrBr₆ octahedron]", "Br": "1 Cr at 2.51 Å, 1 Na at 2.82 Å and 4 Rb at 3.77 Å"}, "lowest_mixture_of_other_formulas": [{"formula": "Rb3Cr2Br9", "space_group": "P6_3/mmc", "share_of_atoms": 0.7, "formation_energy_eV_per_atom": -1.465, "structure_is_by_analogy": true}, {"formula": "NaBr", "space_group": "Fm-3m", "share_of_atoms": 0.2, "formation_energy_eV_per_atom": -1.8, "structure_is_from": "the Materials Project"}, {"formula": "RbBr", "space_group": "Pm-3m", "share_of_atoms": 0.1, "formation_energy_eV_per_atom": -1.985, "structure_is_from": "the Materials Project"}], "energy_above_that_mixture_meV_per_atom": 18}, "notes_on_the_results": {"notes": ["Through its 6 Br, Na shares corners with 6 Cr. Through its 6 Br, Cr shares corners with 6 Na. That count leaves out Rb.", "The RbBr in the mixture lies 3 meV per atom below its usual form, which is in space group Fm-3m (COD 9009737).", "Occupations of the d shells' natural orbitals, out of 1 for each spin, with U = 1 eV on Cr: Cr, majority 0.99 × 3, 0.41 × 2 and minority 0.25 × 2, 0.08 × 3."]}, "run_times": {"relaxation_and_ground_state": ["The learned potential PET-OMat, first guess at the structure, which DFT may not use (10 atoms): 7 s on 4 vCPUs (AMD EPYC).", "r²SCAN+U+rVV10 single point, 7 runs (spin-polarised): from 9 s (10 atoms, 3×3×3 k-mesh) to 20 s (20 atoms, 16 k-points, light settings) on 4 vCPUs (Intel Xeon), summing to 96 s.", "r²SCAN+U+rVV10 single point (20 atoms, 64 k-points, spin-polarised): 11 s on 16 vCPUs (Intel Xeon).", "r²SCAN+U+rVV10 relaxation (10 atoms, 3×3×3 k-mesh, spin-polarised, 5 steps): 22 s on 4 vCPUs (Intel Xeon).", "r²SCAN+U+rVV10 single point (10 atoms, 3×3×3 k-mesh, light settings): 9 s on 4 vCPUs (Intel Xeon).", "r²SCAN+U+rVV10 single point with band energies, 2 runs (20 atoms, 64 k-points, spin-polarised): 18 s (bands at 13 k-points) and 20 s (bands at 29 k-points) on 16 vCPUs (Intel Xeon).", "Together these used 22 vCPU-minutes."]}}